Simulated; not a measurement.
{"formula": "MgIrF6", "space_group": "R-3", "property": "relaxed structure and formation energy", "method": {"name": "r²SCAN", "program": "Our DFT code, and our DFT code for spin–orbit coupling, in r²SCAN's locally collinear form", "known_error": "On oxides and halides in our tests, it missed measured formation enthalpies by 0.07 eV per atom and volumes by 1% on average. Its competing phases and elements may have used one too. Put on one zero, their energies agreed within 0.13 meV per atom in nine of ten, but about one magnetic run in fifty ended in another state."}, "notes": ["A learned potential took the relaxation's first steps, and DFT finished it. No distortion of lower symmetry was looked for, except any that an order of spins or orbitals brings, so the crystal may be unstable against one.", "The values with spin–orbit coupling rest on a further run, with no atom moved and the spins started along c. All the others leave it out. In our tests on six compounds, our DFT code and VASP differed by 0.01 eV per atom on average in the coupling's effect on the formation energy.", "The hull is built from a list of measured and predicted phases of these elements, in the same method. Most of those were relaxed by a learned potential and then loosely by DFT, which in a few left the potential's cell as it was.", "In our tests the cohesive energies of 22 transition metals missed by 0.4 eV per atom on average, and a compound carries its elements' errors in proportion.", "The formation energy is relative to hcp Mg, fcc Ir and F₂ molecules.", "Our list of phases has no other structure of this formula, so none was compared.", "The magnetic orders were compared without spin–orbit coupling, which is strong on Ir, and can change which is lowest.", "r²SCAN can choose the wrong magnetic order, or give one to a crystal that really has none."], "caution": "Some of these results are doubtful; see the notes after them.", "structure": {"cell": {"a": 5.025, "c": 13.673}, "sites": [["Mg", "3a", 0, 0, 0], ["Ir", "3b", 0, 0, 0.5], ["F", "18f", 0.0059, 0.3696, 0.2498]], "relaxed_in": "r²SCAN", "before_relaxation": {"source": "a calculated one, made by putting other elements into a structure from the Materials Project or the Crystallography Open Database and relaxing it with the learned potential PET-OMat", "space_group": "R-3", "cell": {"a": 5.204, "c": 13.938}, "sites": [["Mg", "3a", 0, 0, 0], ["Ir", "3b", 0, 0, 0.5], ["F", "18f", 0.0056, 0.3885, 0.2493]]}}, "values": {"formation_energy_eV_per_atom": -2.485, "energy_above_hull_meV_per_atom": 0, "cohesive_energy_eV_per_atom": 4.25, "band_gap_eV": 0.48, "gap_is_direct": false, "least_direct_gap_eV": 0.58, "density_g_per_cm3": 5.51, "volume_Å3_per_atom": 12.46, "magnetic_order": "ferromagnetic", "kind_of_order_is_decided_in_this_method": false, "net_moment_μB_per_formula_unit": 1.0, "formation_energy_with_spin_orbit_eV_per_atom": -2.528, "band_gap_with_spin_orbit_eV": 0.72, "dimensions_of_bonding": 3, "is_polar": false, "nearest_neighbours_Å": {"Ir–F": 1.94, "Mg–F": 1.98}, "neighbours": {"Mg": "6 F at 1.98 Å [MgF₆ octahedron]", "Ir": "6 F at 1.94 Å [IrF₆ octahedron]", "F": "1 Ir at 1.94 Å and 1 Mg at 1.98 Å"}, "shortest_distances_of_other_pairs_Å": {"Mg–Ir": 3.69}, "lowest_mixture_of_other_formulas": [{"formula": "MgF2", "space_group": "P4_2/mnm", "share_of_atoms": 0.375, "formation_energy_eV_per_atom": -3.835, "structure_is_from": "the Materials Project"}, {"formula": "IrF3", "space_group": "R-3c", "share_of_atoms": 0.333, "formation_energy_eV_per_atom": -1.534, "structure_is_from": "the Materials Project"}, {"formula": "IrF6", "space_group": "Pnma", "share_of_atoms": 0.292, "formation_energy_eV_per_atom": -1.634, "structure_is_from": "the Materials Project"}], "energy_above_that_mixture_meV_per_atom": -58}, "notes_on_the_results": {"notes": ["The lowest orders that were compared lie within 1 meV per magnetic atom of each other, so in this method the crystal would order only below about 10 K, if at all, unless other pairs of spins couple more strongly.", "Through its 6 F, Mg shares corners with 6 Ir. Through its 6 F, Ir shares corners with 6 Mg.", "The relaxed crystal is itself among the listed phases, one built by analogy with a form of MgRhF₆.", "The magnetic order is undecided, since the lowest states are too close to rank with confidence.", "The gap depends on the order: in r²SCAN and on the same k-points, another state, with opposed spins and no net moment, has a gap that is 0.06 eV wider.", "The band gap is indirect, from a point near k = (0.24, 0, 1.33) to Γ. Both edges of the gap belong to the minority spin. The least direct gap within one spin lies at the zone-boundary point k = (0.5, 0, 0.5). Here k is in the reciprocal axes of the conventional cell.", "Without a U, the gap in r²SCAN of a compound with moments on an open d shell can be several times too narrow.", "Spin–orbit coupling takes its largest spin moment from 0.52 to 0.06 μB.", "The two runs' gaps are 0.75 eV with the coupling and 0.50 eV without it, and the gap that is given adds that change to the ground state's own.", "With spin–orbit coupling, Ir's spin density can point many ways within each atom, and r²SCAN has no unique form for that. The run with it takes the locally collinear form, which follows the spin's direction at each point. The gap and Ir's spin can depend strongly on that choice, and on the code. The projected form, which is our DFT code's default and takes only the spin along one axis, tends to give narrower gaps, and the multicollinear form wider ones. None is known to be the most accurate. We haven't tested this form's energies or densities of states against another code."]}, "run_times": {"relaxation_and_ground_state": ["The learned potential PET-MAD, first guess at the structure, which DFT may not use (8 atoms): 15 s on 4 vCPUs (AMD EPYC).", "Our DFT code, r²SCAN single point, 6 runs: from 5 s (8 atoms, 6×6×6 k-mesh, light settings) to 13 s (8 atoms, 8×8×8 k-mesh, spin-polarised) on 4 vCPUs (AMD EPYC), summing to 52 s.", "Our DFT code, r²SCAN single point, 3 runs (16 atoms, spin-polarised): from 5 s (108 k-points, light settings) to 16 s (256 k-points) on 16 vCPUs (AMD EPYC), summing to 29 s.", "Our DFT code, r²SCAN relaxation (8 atoms, 6×6×6 k-mesh, spin-polarised, 6 steps): 6 s on 16 vCPUs (AMD EPYC).", "Our DFT code, r²SCAN single point with band energies, 2 runs (8 atoms, 8×8×8 k-mesh, spin-polarised): 7 s (bands at 40 k-points) and 10 s (bands at 247 k-points) on 16 vCPUs (AMD EPYC).", "Our DFT code, r²SCAN single point with band energies (8 atoms, 5×5×5 k-mesh, bands at 15 k-points, spin-polarised): 37 s on 4 vCPUs (Intel Xeon).", "Our DFT code, r²SCAN+SOC single point with band energies (8 atoms, 5×5×5 k-mesh, bands at 15 k-points, with a search for the band edges over many further k-points): 53 s on 4 vCPUs (Intel Xeon).", "Together these used 24 vCPU-minutes."]}}